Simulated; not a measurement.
{"formula": "K2CuHgF6", "space_group": "I4/m", "property": "magnetic ground state among collinear orders", "method": {"name": "r²SCAN", "program": "dft", "known_error": "On insulators without a U in our tests, it told rightly whether a magnet has a net moment or is an antiferromagnet in 124 of 135, missed measured ordered moments by 0.4 μB on average, and gave an order to 9 of 22 that really have none. Its competing phases and elements may have used any of our builds. Put on one zero, their energies agreed within 0.13 meV per atom in nine of ten, but about one magnetic run in fifty ended in another state."}, "notes": ["The moments are spins alone, and a site's is that within a sphere whose radius is about 0.4 of its atom's shortest bond.", "A label such as F2 counts that element's sites, in the structure's order.", "The values with spin–orbit coupling rest on a further run, with no atom moved and the spins started along c. All the others leave it out."], "caution": "Some of these results are doubtful; see the notes after them.", "values": {"magnetic_order": "ferromagnetic", "kind_of_order_is_decided_in_this_method": false, "net_moment_μB_per_formula_unit": 1.0, "magnetisation_T": 0.076, "site_moments_μB": {"Cu": 0.76, "F2": 0.05}, "with_spin_orbit": {"sizes_of_spin_moments_μB": {"Cu": 0.76}, "net_spin_moment_μB_per_formula_unit": 1.0}, "without_it_on_the_same_k_points": {"sizes_of_spin_moments_μB": {"Cu": 0.76}, "net_spin_moment_μB_per_formula_unit": 1.0}, "list_of_orders": [{"order": "parallel spins", "energy_meV_per_magnetic_atom": 0}, {"order": "spins opposed in all of the Cu–Cu pairs at 5.87 Å and half at 6.09 Å", "energy_meV_per_magnetic_atom": 0.4}, {"order": "spins opposed in half of the Cu–Cu pairs at 5.87 Å and half at 6.09 Å", "energy_meV_per_magnetic_atom": 1.0}, {"order": "spins opposed in none of the Cu–Cu pairs at 5.87 Å and half at 6.09 Å", "energy_meV_per_magnetic_atom": 2.0}]}, "structure": {"cell": {"a": 5.872, "c": 8.921}, "sites": [["K", "4d", 0, 0.5, 0.25], ["Cu", "2a", 0, 0, 0], ["Hg", "2b", 0, 0, 0.5], ["F", "4e", 0, 0, 0.259], ["F", "8h", 0.1565, 0.284, 0]], "relaxed_in": "r²SCAN", "starting_structure": "a calculated one from the Open Quantum Materials Database"}, "ground_state": {"method": "r²SCAN", "program": "dft", "energy_above_hull_meV_per_atom": 14}, "notes_on_the_results": {"notes": ["By their coarse meshes of k-points, the list's energies can be several meV off.", "The magnetic order is undecided, since the lowest states are too close to rank with confidence. One of them has opposed spins and no net moment, and the values are for another.", "This is the lowest state found from six collinear starts. The list's distances and energies, per Cu, are from rougher runs with fewer k-points, on the structure relaxed from parallel spins. With the full k-points, and relaxed only where that promised a gain, the best other state lies 0.4 meV per Cu higher. The gap depends on the order: in r²SCAN and on the same k-points, another state, with opposed spins and no net moment, has a gap that is 0.31 eV wider. The list leaves out further states, from +4.2 up.", "Without a U, the gap in r²SCAN of a compound with moments on an open d shell can be several times too narrow."]}}